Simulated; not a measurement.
{"formula": "Pd5Ag2Au2", "space_group": "P-1", "property": "orbital make-up of the electronic states", "method": {"name": "r²SCAN, with Löwdin's projections of the states", "program": "our DFT code", "known_error": "In our tests on 61 crystals, our DFT code and VASP agreed within 0.05 eV on a centre and 1 point on a share nine times in ten, but another choice of orbitals often changes a share by 10 to 60% of itself, and typically moves a centre by 0.1 eV, or by 0.3 for an early metal's d and 0.7 for a metal's p."}, "notes": ["Our DFT code projects the states on free atoms' orbitals, made orthogonal by Löwdin's method, and our own script averages over energy, so counts and shares are approximate.", "A shell's centre is the mean energy of the middle 80% of its filled states, over all its element's atoms, and its marks are the means around their 10% and 90% points. Its count includes its share of the bonds, so a formally empty shell has one too.", "Energies are from the Fermi level, and states are counted down to −12 eV. A shell may have gaps between its marks, so its centre is a mean and needn't be a level. Weight in a distant band can pull a mark far out, and the centre too.", "Densities of states are of both spins, and are converged to about 5%, except beside narrow peaks and in dips. Those at the Fermi level are averaged over about 0.1 eV, so beside a steep edge they take in its tail.", "The rest of the states lies in shells that aren't named, such as most elements' outer s, or in no orbital, as between the atoms. Most metals' empty p shells aren't projected on, so their neighbours' counts and shares take in part of that weight.", "These states are calculated without spin–orbit coupling, which would split Au 5d."], "structure": {"cell": {"a": 4.892, "b": 4.898, "c": 6.322, "alpha": 82.95, "beta": 75.01, "gamma": 80.06}, "sites": [["Pd", "1a", 0, 0, 0], ["Pd", "2i", 0.1085, 0.2244, 0.557], ["Pd", "2i", 0.2189, 0.4465, 0.1119], ["Ag", "2i", 0.331, 0.668, 0.6683], ["Au", "2i", 0.4409, 0.889, 0.2217]], "relaxed_in": "r²SCAN", "starting_structure": "a calculated one from the Alexandria database"}, "values": {"filled_shells": {"Pd 4d": {"electrons_per_atom": 9.4, "centre_eV": -1.99, "lower_mark_eV": -4.4, "upper_mark_eV": -0.4}, "Ag 4d": {"electrons_per_atom": 9.8, "centre_eV": -4.13, "lower_mark_eV": -5.4, "upper_mark_eV": -1.9}, "Au 5d": {"electrons_per_atom": 9.7, "centre_eV": -3.91, "lower_mark_eV": -5.4, "upper_mark_eV": -1.4}}, "states_at_the_fermi_level_per_eV_per_atom": 0.68, "mean_states_per_eV_per_atom_in_ranges_from_the_fermi_level": {"−1.5 to 0 eV": 1.7, "−0.3 to 0 eV": 1.4, "0 to 0.3 eV": 0.36, "0 to 1.5 eV": 0.28}, "shares_at_the_fermi_level_percent": {"Pd 4d": 80, "Au 5d": 6, "Ag 4d": 3, "the rest": 11}, "states_at_the_fermi_level_per_eV_per_atom_of_its_element": {"Pd 4d": 0.98, "Ag 4d": 0.08, "Au 5d": 0.19}}, "ground_state": {"method": "r²SCAN", "program": "our DFT code", "energy_above_hull_meV_per_atom": 9, "magnetic_order": "none"}, "notes_on_the_results": {"notes": ["Within 1.5 eV of the Fermi level the density of states, per eV and atom and averaged over about 0.1 eV, is highest (1.99) at −0.50 eV. Within 1.5 eV of the Fermi level it is lowest (0.24) at +0.80 eV."]}, "run_times": {"this_property": ["Our DFT code, r²SCAN single point with density of states (9 atoms, 384 k-points, 2,156-point k-mesh for the density of states): 71 s on 16 vCPUs (AMD EPYC)."]}}